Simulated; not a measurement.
{"step": "Cu(acac)2* → Cu(acac)* + acac*", "covered_by": "CH3*, 7 in the cell, or 3.8 a nm²", "abbreviations": {"acac": "acetylacetonate, C5H7O2"}, "face": "θ-CuAl₂(001)", "about": "Part of a network of reactions for the thermal atomic layer deposition of CuAl2 on itself. The slab was cut from the crystal at rev-vdW-DF2's lattice (a = 6.044, c = 4.870 Å), and is 7.1 Å thick, with its lowest 55% of atoms held and Al outermost. In rev-vdW-DF2 it had the lowest surface energy of 29 endings of 9 low-index faces that aren't polar, each in its smallest cell, at chemical potentials midway between those of the film's equilibria with its two neighbouring solids. In rev-vdW-DF2's tests of this slab with Cl, CO and an adatom, a finer k-mesh than the energies' moved an energy of adsorption by up to 0.07 eV (5.8%), a wider cell (where the site was the same) by 0.02 eV (1.8%), and more held layers by 0.10 eV (8.0%), where the percentages are of those energies' mean size. The film is taken to be this form of the crystal, though it may grow in another, or be amorphous.", "method": "Plane-wave PAW DFT in our DFT code. rev-vdW-DF2 made the structures and vibrations, from starts that learned potentials proposed, and r²SCAN+rVV10, optB88-vdW and RPBE are single points on those structures. optB88-vdW is close kin to rev-vdW-DF2, so their agreement shows little. RPBE has no dispersion, so it binds large fragments too weakly, to the slab and to each other. A star marks what is adsorbed. Energies are electronic, with no zero-point energy unless they say so. PET-MAD ran with D3 dispersion. The slab is Al80Cu30, with its lowest 60 atoms held, in a cell of 1.83 nm² by 25 Å, with a dipole correction. Its k-mesh is 2×2 shifted for structures and 3×3 for energies, which are extrapolated from a Gaussian smearing of 0.2 eV. Each energy had a search for lower electronic states. rev-vdW-DF2's also tested for a magnet, and the other methods have spin only where it found one. In a bond or a structure the slab's atoms are marked (s) and the layer's (l), and z is from the slab's highest atom under the layer alone. Atoms count as bonded within 1.22 times the sum of their covalent radii plus 0.1 Å, and hollows of different stacking aren't told apart. Wavenumbers are with the slab held still, so by the reduced mass the stretch of a bond to one of its atoms is too low, by up to about half where that atom is much the lighter. The layer is held still too, so the stretch of a heavy atom's bond to one of its light atoms can be several times too low. The layer's copies are spectators, and whatever the equation names is added to them. Every structure has that same count, which stay whole on the slab but are arranged anew, and its energy is taken against the layer alone, as its own search arranged it, which needn't be the lowest way. What is added can squeeze the spectators into the rest of a small cell, which can cost more than on a wide face at this coverage. Only a metal atom that is added, bare or in a complex, may bond to spectators, and not if one of its ligands is their like. Any other bond to one counts as another species, and so as another step. Whether such a layer would form, or last at a process's temperature, isn't tested here. Each reactant and product is at its lowest found, in a cell of its own with the whole layer. But Cu(acac)2* was sought by landing the free molecule, so a lower form may lie behind a barrier. A path may pass through such a form, and the values still count from the given one.", "the_layer_alone_in_rev-vdW-DF2": {"copies_by_their_bonds": {"C to 1 Al": 7}, "it_rebuilds_the_face": "It moves atoms of the slab by up to about 0.9 Å."}, "search": "The learned potential PET-MAD began 32 scans, tried tops in 112 further arrangements of the spectators, and refined the lowest. Another search began from a low pose of Cu(acac)2* that DFT had relaxed. DFT tried only the lowest few paths, and a lower one may exist. Moves between sites, of the spectators too, are taken to be faster than the step.", "known_errors": ["Against 15 barriers of small molecules on Ru, Rh, Ir and NiAl, derived from measurements (three are those of functionals that match molecular beams, one of them RPBE), the mean absolute error was 0.41 eV (46% of the mean size) in rev-vdW-DF2, 0.50 (55%) in r²SCAN+rVV10, 0.35 (39%) in optB88-vdW and 0.16 (18%) in RPBE. On average rev-vdW-DF2 put the 7 from the gas 0.56 eV (77%) too low, the 5 splittings on the surface 0.29 eV (31%) too low and the 3 recombinations 0.28 eV (22%) too high. In rev-vdW-DF2, 29 differences between them of over 0.2 eV (0.87 on average) were 58% off, and 86% had the right sign. So rev-vdW-DF2 missed our pass mark (0.2 eV and 25%, with differences under 50% off and 85% right in sign). RPBE met it. Trends between faces are barely tested. No measured case had a halogen, a precursor or a large ligand, or was on Mo or a silicide.", "In all 26 whole reactions that were checked against tabulated enthalpies (of metal halides, carbonyls and RuO₄), all four methods put the way from the gaseous precursor to the film too far uphill, by a mean 1.6 to 1.9 eV a molecule (47% to 57% of the mean size). Their spread doesn't show this error, and how it's shared among the steps is unknown.", "That check is of clean faces. Among spectators only two values were checked, water's binding among O on Ru and CO's barrier to burning among O on Rh (with 0.44 of a layer, against the measured 0.5), and the mean absolute error was 0.18 eV (20% of the mean size) in rev-vdW-DF2, 0.33 (37%) in r²SCAN+rVV10, 0.18 (21%) in optB88-vdW and 0.27 (30%) in RPBE. These are too few for a pass.", "A lower arrangement may exist. A fragment that is no step's reactant has seldom had such a start.", "Of 161 random states and tops on covered faces, a search twice as long from another seed found one lower by over 0.1 eV for 29 (18%), by 1.12 eV at most, and only a higher one for 25. It found one for 1 of the 2 that had none.", "In 14 random cases with no spin in the narrower cells, VASP's r²SCAN+rVV10 gave the saddles' heights over their two ends within 0.008 eV of this program's on average (1.0% of their mean size), and 0.04 eV at worst."], "outcome": "The top is a saddle that was converged on DFT's forces, with a negative curvature along its mode. DFT relaxations from its two sides gave the structures before and after it. Those could stop at 0.05 eV/Å, so either may be a shelf and no true minimum.", "top_above_the_reactants_eV": {"covered": {"rev-vdW-DF2": 0.37, "r²SCAN+rVV10": 0.48, "optB88-vdW": 0.34, "RPBE": 0.33, "range": "0.15 eV, 39% of their mean size (0.14 eV without RPBE)"}, "clean": {"rev-vdW-DF2": 0.43, "r²SCAN+rVV10": 0.55, "optB88-vdW": 0.45, "RPBE": 0.27}}, "top_above_the_free_molecule_eV": {"covered": {"rev-vdW-DF2": -4.12, "r²SCAN+rVV10": -4.4, "optB88-vdW": -4.49, "RPBE": -0.83, "range": "3.66 eV, 106% of their mean size (0.37 eV without RPBE)", "signs": "agree"}, "clean": {"rev-vdW-DF2": -4.19, "r²SCAN+rVV10": -4.18, "optB88-vdW": -4.51, "RPBE": -1.93}}, "rise_of_the_top_from_the_clean_face_eV": {"rev-vdW-DF2": 0.07, "r²SCAN+rVV10": -0.21, "optB88-vdW": 0.02, "RPBE": 1.11, "range": "1.32 eV, 374% of their mean size (0.28 eV without RPBE)", "signs": "differ"}, "entrance": "PET-MAD pressed the molecule through the layer onto the slab and lifted it off in several ways, and DFT relaxed only the highest point of the lowest one or two, with the height of its centre held and springs that keep its bonds from stretching far, which can raise it. A point whose layer then moved by over 0.8 Å is passed over, so the easiest way in may be lower. It lay 3.6 Å from the slab, and at -0.45 eV against the free molecule in rev-vdW-DF2. So no clear barrier over the gas was seen, but the potential may hide one further in. The layer moved by up to 0.4 Å in that relaxation, so a point further in may lie higher.", "rates": {"about": "By transition-state theory, at kT/h over the highest in free energy of the top and the two sides, with no tunnelling, diffusion or count of equivalent paths. Where two fragments meet, a constant is per site, and is to be multiplied by both coverages. The adsorbate's atoms vibrate harmonically on a rigid slab, with imaginary modes and those under 50 cm⁻¹ raised to that, which understates the entropy of what is loosely bound. They leave out the layer's own vibrations and the entropy of its arrangements. The products apart have no energy here, so no rise to them is counted.", "°C": [200, 300, 400], "forward": {"rev-vdW-DF2_zero_point_change_to_the_top_eV": -0.01, "rev-vdW-DF2_prefactor_over_the_top_at_300_°C_per_s": "4.3e+12", "log10_rate_constant_per_s": {"rev-vdW-DF2": [8.7, 9.4, 9.9], "r²SCAN+rVV10": [7.5, 8.4, 9.1], "optB88-vdW": [9.0, 9.7, 10.1], "RPBE": [9.2, 9.8, 10.2], "range": [1.7, 1.4, 1.1], "range_without_RPBE": [1.5, 1.3, 1.0]}}, "from_the_gas": {"about": "Of an ideal gas that is trapped at every collision, and then either leaves or takes this step, on 15 sites a nm². It assumes a free way to where the path begins, which may be a ready hole in the layer, so the real chance may be orders of magnitude lower.", "collisions_per_site_and_s_at_10_Pa": [5000.0, 4500.0, 4200.0], "log10_chance_per_collision_if_the_way_in_is_free": {"rev-vdW-DF2": [0.0, 0.0, 0.0], "r²SCAN+rVV10": [0.0, 0.0, 0.0], "optB88-vdW": [0.0, 0.0, 0.0], "RPBE": [-0.2, -1.3, -2.3], "range": [0.2, 1.3, 2.3], "range_without_RPBE": [0.0, 0.0, 0.0]}}}, "in_rev-vdW-DF2": {"apart": {"Cu(acac)2*": "Cu to 4 Al and 1 Cu; C to 1 Al; O to 2 Al; O to 1 Al (×3)"}, "along_the_path": {"before": {"eV_against_the_top_on_the_structures_mesh": -0.38, "parting_Cu1–O15_Å": 2.09, "bonded": "Cu to 4 Al and 1 Cu; C to 1 Al; O to 2 Al; O to 1 Al (×3)"}, "top": {"eV_against_the_top_on_the_structures_mesh": 0.0, "parting_Cu1–O15_Å": 3.41, "bonded": "Cu to 3 Al and 1 Cu; C to 1 Al; O to 2 Al; O to 1 Al (×3)"}, "after": {"eV_against_the_top_on_the_structures_mesh": -0.34, "parting_Cu1–O15_Å": 4.69, "bonded": "Cu to 3 Al; C to 1 Al; O to 2 Al; O to 1 Al (×3)"}}, "at_the_top": {"bonds_to_the_slab_Å": {"Cu1–Al(s)": [2.26, 2.52, 2.99], "Cu1–Cu(s)": [2.55], "C6–Al(s)": [2.1], "O7–Al(s)": [1.84, 1.88], "O15–Al(s)": [1.79], "O21–Al(s)": [1.83], "O29–Al(s)": [1.93]}, "own_bonds_Å": {"C2–C6": 1.52, "C6–O7": 1.53, "C6–C8": 1.49, "C8–C10": 1.35, "C10–C11": 1.5, "C10–O15": 1.36, "C16–C20": 1.5, "C20–O21": 1.3, "C20–C22": 1.41, "C22–C24": 1.39, "C24–C25": 1.49, "Cu1–O29": 2.02, "C24–O29": 1.32}, "bader_charge_e": -3.89, "bader_charges_e": {"Cu1": -0.32, "C2": 0.02, "C6": -0.2, "O7": -1.43, "C8": -0.06, "C10": 0.53, "C11": 0.03, "O15": -1.37, "C16": 0.01, "C20": 0.72, "O21": -1.35, "C22": -0.03, "C24": 0.65, "C25": 0.02, "O29": -1.33}, "work_function_eV": {"the_layer_alone": 4.44, "with_it": 3.75}, "wavenumbers_cm-1": "46i 52 64 71 77 86 107 116 129 133 152 165 170 192 192 207 222 224 242 255 260 277 284 302 326 363 415 417 478 487 495 528 545 592 595 612 640 702 759 795 888 910 930 943 986 991 998 1003 1009 1010 1015 1055 1149 1173 1181 1245 1307 1332 1340 1344 1348 1355 1379 1409 1412 1414 1420 1425 1429 1431 1452 1531 1618 2895 2921 2927 2940 2953 2967 2983 2990 3018 3033 3046 3047 3069 3091", "to_the_nearest_spectators_Å": ["H14–H(l) 2.23", "H27–H(l) 2.29", "H3–H(l) 2.31"], "structure_Å": "Cu1 0.00 0.00 0.87; C2 -4.15 -3.39 2.29; H3 -4.49 -4.17 2.99; H4 -5.00 -3.15 1.63; H5 -3.88 -2.50 2.88; C6 -2.93 -3.88 1.52; O7 -2.47 -2.68 0.69; C8 -1.88 -4.28 2.49; H9 -2.25 -4.84 3.35; C10 -0.55 -4.02 2.45; C11 0.40 -4.43 3.53; H12 -0.12 -4.92 4.37; H13 0.96 -3.56 3.91; H14 1.15 -5.14 3.13; O15 0.05 -3.36 1.43; C16 4.66 -2.24 2.88; H17 5.15 -2.68 2.00; H18 4.32 -3.08 3.50; H19 5.40 -1.65 3.44; C20 3.49 -1.42 2.46; O21 2.62 -1.95 1.66; C22 3.31 -0.15 3.05; H23 3.96 0.07 3.90; C24 2.38 0.82 2.71; C25 2.16 2.02 3.56; H26 1.08 2.20 3.69; H27 2.56 2.92 3.05; H28 2.63 1.93 4.54; O29 1.72 0.80 1.57; Cu(s) 0.46 -1.24 -1.31; Al(s) -1.65 0.16 -0.66; Al(s) 2.14 0.61 -0.30; Al(s) -0.56 2.59 -0.51; Al(s) -3.22 -5.19 -0.10; Al(s) -3.66 -2.13 -0.61; Al(s) -0.79 -3.00 -0.11; Al(s) 2.31 -2.51 -0.06; H(l) 3.20 -4.84 2.30; H(l) 1.17 4.52 2.18; H(l) -6.50 -5.04 2.26"}}, "notes": ["On the clean face, the Cu–O distance is already 2.24 Å in the minimum before the saddle, which is past what counts as a bond. "], "doubts": ["Some of these results are doubtful; see the notes after them."], "notes_on_the_results": {"doubts": ["Cu(acac)2*, with the layer, moves an atom of the slab by about 0.82 Å, so it doesn't simply lie on the face as that was cut.", "In rev-vdW-DF2 1 of 6 starts of Cu(acac)2* didn't stay as they were. The lowest of those became Cu(acac)* + acac*, 0.06 eV below the given state, which may be short-lived.", "On PET-MAD 8 of 56 starts of Cu(acac)2* broke up, so it may split where it reaches the slab, as most of those starts put it in a ready hole in the layer. Its state is only the lowest that stayed whole.", "Cu(acac)2* on the clean face moves an atom of the slab by 0.89 Å, so it doesn't simply lie on the face as that was cut.", "On PET-MAD 29 of 64 starts of Cu(acac)2* on the clean face broke up, so it may split as it lands. Its state is only the lowest that stayed whole.", "The top, with the layer, moves an atom of the slab by about 0.91 Å, so it doesn't simply lie on the face as that was cut.", "The clean face's top moves an atom of the slab by 0.88 Å, so it doesn't simply lie on the face as that was cut."]}, "run_times": ["a search for a fragment's layers with the learned potential PET-MAD (210 atoms): 7,570 s on 16 vCPUs (AMD EPYC).", "anneals by molecular dynamics, and relaxations with a learned potential, and not DFT (138 atoms): 51 s on one shared H100.", "relaxations with a learned potential, and not DFT (138 atoms): 1 s on one shared H100.", "rev-vdW-DF2 relaxation of a slab in our DFT code, 5 runs (138 atoms): 138 to 313 s each on 16 vCPUs (AMD EPYC).", "rev-vdW-DF2 single point on a slab in our DFT code, with a search for lower electronic states, 4 runs (138 to 167 atoms): 48 to 495 s each on 16 vCPUs (AMD EPYC, Intel Xeon).", "a search for a fragment's poses with the learned potential PET-MAD (139 atoms): 1,261 s on 16 vCPUs (AMD EPYC).", "a search for a step's saddles with the learned potential PET-MAD, 3 runs (139 to 167 atoms): 2,091 to 3,900 s each on 16 vCPUs (AMD EPYC).", "a search for a fragment's poses among spectators with the learned potential PET-MAD (167 atoms): 4,287 s on 16 vCPUs (Intel Xeon).", "rev-vdW-DF2 search for a saddle and its ends in our DFT code, with the learned potential PET-MAD choosing the steps, 5 runs (167 atoms): 248 to 6,682 s each on 16 vCPUs (AMD EPYC, Intel Xeon).", "r²SCAN+rVV10 single point on a slab in our DFT code, with a search for lower electronic states, 2 runs (138 to 167 atoms): 249 to 428 s each on 16 vCPUs (AMD EPYC, Intel Xeon).", "optB88-vdW single point on a slab in our DFT code, with a search for lower electronic states, 2 runs (138 to 167 atoms): 92 to 192 s each on 16 vCPUs (AMD EPYC, Intel Xeon).", "RPBE single point on a slab in our DFT code, with a search for lower electronic states, 2 runs (138 to 167 atoms): 94 to 143 s each on 16 vCPUs (AMD EPYC, Intel Xeon).", "rev-vdW-DF2 force constants of an adsorbate by finite differences in our DFT code, 5 runs (167 atoms): 801 to 1,982 s each on 16 vCPUs (AMD EPYC, Intel Xeon)."]}